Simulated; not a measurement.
{"formula": "Zn2Sn2As3N", "space_group": "C2", "property": "point defect", "of": {"defect": "Sb on Sn's site"}, "method": {"name": "r²SCAN supercell at one k-point, searched from several starting structures in PBEsol, relaxed in VASP, given its energies by single points in our DFT code, corrected for its size, and set against HSE06's band edges", "program": "VASP 6.6.1 for the supercells' structures, with our DFT code for their energies, our DFT code for the band edges and the permittivity, and pydefect 0.10.1 for the correction", "known_error": "Twenty donors' levels were 0.15 eV from measured ones on average, but the seven deeper than 0.1 eV were 0.4 off and the worst 1.4; formation energies were 0.5 eV off for Schottky and Frenkel pairs, nearly all in halides, and a like calculation of neutral oxygen vacancies was 0.8 eV off; those tests had no host whose gap r²SCAN closes. All those tests but the oxygen vacancies' had VASP's energies for the supercells, and not our DFT code's. The cells weren't relaxed again in our DFT code, which would usually change the energies only slightly."}, "notes": ["Charges from +1 to −1 were calculated, in a supercell of 48 atoms whose images lie 10.5 Å apart. There, at one mean-value k-point, away from Γ, VASP relaxed eleven defect structures with PBEsol, and then, with r²SCAN, the best at each charge that the defect held. A relaxation stops, often at its first step in the second functional, once it is predicted to gain under 4 meV more in the first or 8 meV in the second, and that gain is counted. One that runs out of steps may have up to 50 meV left. The size correction (after Kumagai and Oba) uses a static permittivity of 16 to 21 by axis, from our DFT code's perturbation theory with r²SCAN. That functional gives this crystal next to no gap, so the permittivity is a rough one, from a coarse k-mesh that avoids the points of high symmetry.", "The values leave out spin–orbit coupling."], "caution": "Some of these results are doubtful; see the notes after them.", "structure": {"cell": {"a": 12.356, "b": 5.621, "c": 5.576, "beta": 116.45}, "sites": [["Zn", "4c", 0.1066, 0, 0.8103], ["Sn", "4c", 0.1169, 0.4271, 0.3949], ["As", "2a", 0, 0.7284, 0], ["As", "4c", 0.2488, 0.7098, 0.7829], ["N", "2b", 0, 0.2142, 0.5]], "relaxed_in": "r²SCAN", "starting_structure": "a calculated one from the Open Quantum Materials Database"}, "values": {"host_band_gap_eV": 0.28, "stable_charges": [1, 0], "transition_levels": [{"charges": "+1/0", "above_valence_band_eV": 0.28, "below_conduction_band_eV": 0.0, "kind": "shallow donor"}], "formation_energy_with_fermi_level_at_valence_band_top_eV": {"+1": 0.62, "0": 0.9}, "formation_energy_with_fermi_level_in_mid_gap_eV": 0.76, "growth_for_these_energies": {"chemical_potentials_from_elements_at_0_K_eV": {"Sb": -0.21, "Sn": 0.0}, "in_equilibrium_with": ["the phases into which the crystal would decompose, in its place", "elemental Sn", "solid ZnSnAs₂ from the Materials Project", "solid ZnSnN₂ from the Materials Project", "solid Zn₃As₂ from the Materials Project", "solid ZnSnSb₂ from the Materials Project"]}}, "ground_state": {"method": "r²SCAN", "program": "our DFT code", "energy_above_hull_meV_per_atom": 92, "magnetic_order": "none"}, "notes_on_the_results": {"notes": ["Aligned by the mean electrostatic potential, HSE06's valence-band top lies 0.20 eV below r²SCAN's, and its conduction-band bottom 0.08 eV above r²SCAN's, whose gap is 0.00 eV with the supercell's settings. Since its bands meet or nearly do, r²SCAN's edges needn't be the same states as HSE06's, so whatever rests on them is rough. Unless it is said below, a deep level stays put while those edges move, so its depth changes by that edge's shift.", "The formation energies and levels are from single points in our DFT code with r²SCAN, at the same k-point, on the structures that VASP relaxed: the perfect cell's and the defect's at charges of +1, 0 and −1. The elements' energies are our DFT code's too, as the chemical potentials are. The structures, the spins, the orbitals that decide which states count and the band masses are VASP's. So are r²SCAN's own gap and band edges above.", "The level (+1/0) is shallow: no deeper state of its electron was found by a search that began in PBEsol, and a hydrogen-like model with a calculated band mass of 0.072 free-electron masses binds it by under 0.01 eV.", "At a charge of +1, it has 1 N at 2.12 Å and 3 As at 2.60 to 2.63 Å, where Sn had 1 N at 2.15 Å and 3 As at 2.59 to 2.64 Å.", "By these energies the crystal can't form from N₂ at 1000 K and 1 bar (−1.03 eV for N), so, of the growths that its competing phases allow, the one that needs the least of that gas is taken, whether or not it is the best. These energies put the crystal 92 meV per atom above its competing phases of other formulas, so it is taken as level with them, which narrows the chemical potentials' range or fixes them.", "With the Fermi level at the valence-band top, the formation energy is 2.38 eV at a charge of −1. By these runs that charge is never stable, and in a larger cell the defect may not keep it.", "No growth is in equilibrium with so unstable a crystal. Its own atoms' chemical potentials are on average 0.09 eV higher than those that are used, and one element's may be many times that, which would shift the formation energies, but not the levels.", "With so narrow a gap in r²SCAN the bands are far from parabolic, so the band mass is rough, and so is a shallow level's depth. Only the nearest neighbours are listed, so longer bonds may be left out.", "The remaining notes are on the crystal's structure and ground state.", "The ground state's bands, in r²SCAN, touch or overlap only slightly, and that functional can close a real gap."]}, "run_times": {"this_property": ["Our DFT code, r²SCAN single point (8 atoms, 48 k-points): 9 s on 4 vCPUs (Intel Xeon Platinum 8488C).", "Our DFT code, HSE06 single point with band energies, 3 runs (8 atoms, 5×5×5 k-mesh): from 2.7 min (bands at 2 k-points) to 3.3 min (bands at 5 k-points) on 16 vCPUs (AMD EPYC), summing to 9.0 min.", "Our DFT code, r²SCAN single point with band energies (8 atoms, 135 k-points, bands at 4 k-points): 19 s on 4 vCPUs (Intel Xeon Platinum 8488C).", "Our DFT code, r²SCAN DFPT permittivity and Born charges with their ground state (8 atoms, 48 k-points): 7.2 min on 4 vCPUs (AMD EPYC).", "Our DFT code, r²SCAN DFPT Γ-point phonons with their ground state (8 atoms, 48 k-points): 38 min on 4 vCPUs (Intel Xeon 6975P-C).", "pydefect, finite-size charge corrections, 11 runs: 2 s each on 4 vCPUs, summing to 22 s.", "Our DFT code, r²SCAN single point, 4 runs (48 atoms, 1 k-point): from 29 s to 1.9 min (spin-polarised) on 4 vCPUs (Intel Xeon), summing to 3.8 min.", "Its runs, timed or not, include those on the perfect crystal, and any on an element, but not those behind its hull of competing phases."]}}